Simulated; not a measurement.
{"formula": "Rb2S3", "space_group": "Cmc2_1", "property": "surface energy and band edges", "of": {"face": "(0 0 1)", "terminations": ["half a plane of Rb, with 2 S at 1.21 Å beneath it as cut", "half a plane of Rb, with S at 1.42 Å beneath it as cut"]}, "method": {"name": "r²SCAN+rVV10 on a slab", "program": "dft"}, "notes": ["The cut leaves half of one plane on each side, and a face that ends in a whole plane can have very different values.", "The cut breaks 18.1 Rb–S (3.31 to 4.08 Å) bonds per nm², for the two new faces together.", "The slab's two sides differ, so its energy and stress are their means, and any pair of numbers is in the order of the terminations.", "The slab is bare and stoichiometric. A learned potential (PET-OMat) chose its cut.", "The remaining notes are on the crystal's structure and ground state.", "The gap in r²SCAN+rVV10 is typically 20 to 30% too narrow, by our tests."], "caution": "Some of these results are doubtful; see the notes after them.", "values": {"mean_surface_energy_J_per_m2": null, "ionisation_energy_eV": null, "electron_affinity_eV": null}, "structure": {"cell": {"a": 7.449, "b": 10.387, "c": 7.616}, "sites": [["Rb", "4a", 0, 0.0733, 0], ["Rb", "4a", 0, 0.3957, 0.2258], ["S", "4a", 0, 0.2949, 0.6869], ["S", "8b", 0.2248, 0.3383, 0.8406]], "relaxed_in": "r²SCAN+rVV10", "starting_structure": "a measured one from the Crystallography Open Database", "slab": {"atoms": 60, "thickness_A": 22.8, "surface_cell": {"a": 6.39, "b": 12.32, "gamma": 100.7}}}, "ground_state": {"method": "r²SCAN+rVV10", "program": "dft", "energy_above_hull_meV_per_atom": 0, "magnetic_order": "none"}, "notes_on_the_results": {"notes": ["As cut, the slab has an electric field inside, from a polar cut or from charge that passes between its sides, and it wasn't relaxed. Another termination of this face needn't have one. Such a field tilts a slab's levels, and makes its energy depend on its thickness. So its figures are unreliable, and none is given as a value.", "The remaining notes are on the crystal's structure and ground state.", "Learned potentials relaxed some other structures of this formula and put them higher, and DFT didn't calculate them, so one may still be lower."], "on_the_method": {"known_error": "None applies, since it gives no value."}}, "run_times": {"this_property": ["The learned potential PET-OMat, first guess at the structure, which DFT may not use (10 atoms): 10 s on 4 vCPUs (AMD EPYC).", "The learned potential PET-OMat, screening and relaxations of candidate slabs, 5 runs (at most 128 atoms): from 50 s (1 face) to 4.0 min (15 faces) on 16 vCPUs (Intel Xeon), summing to 8.6 min.", "r²SCAN+rVV10 single point, 17 runs: from 7 s (20 atoms, 32 k-points) to 12 min (100 atoms, 30 k-points, cell with vacuum) on 16 vCPUs, summing to 28 min.", "r²SCAN+rVV10 single point, 5 runs: from 9 s (10 atoms, 45 k-points) to 37 s (30 atoms, 4 k-points, cell with vacuum) on 4 vCPUs (Intel Xeon), summing to 1.9 min.", "r²SCAN+rVV10 single point (20 atoms, 405 k-points): 4 s on one H100 GPU.", "r²SCAN+rVV10 single point, 4 runs: from 7 s (10 atoms, 48 k-points) to 34 s (30 atoms, 12 k-points, cell with vacuum) on 4 vCPUs, summing to 63 s.", "r²SCAN+rVV10 relaxation in a fixed cell (30 atoms, 9 k-points, cell with vacuum, 5 steps): 48 s on 4 vCPUs (AMD EPYC 9R45).", "r²SCAN+rVV10 relaxation in a fixed cell, 5 runs (9 k-points, cell with vacuum): from 14 s (40 atoms, 4 steps) to 29 s (30 atoms, 6 steps) on 16 vCPUs, summing to 2.0 min.", "r²SCAN+rVV10 single point with band energies, 3 runs (40 atoms, bands at 16 k-points, cell with vacuum): from 35 s (9 k-points) to 60 s (12 k-points) on 16 vCPUs, summing to 2.3 min.", "r²SCAN+rVV10 single point with band energies, 2 runs (10 atoms, bands at 1 k-point): 8 s (36 k-points) and 9 s (45 k-points) on 4 vCPUs (Intel Xeon).", "HSE06 single point with band energies (10 atoms, 45 k-points, bands at 3 k-points): 19 s on 16 vCPUs (Intel Xeon).", "HSE06 single point, 3 runs (30 atoms, 4 k-points, cell with vacuum): 39 to 66 s each on 16 vCPUs, summing to 2.4 min.", "Together these used 12 vCPU-hours and 4 s of an H100.", "These runs were for 8 cuts of its faces together."]}}